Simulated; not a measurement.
{"formula": "VRhGa2", "space_group": "P4/mmm", "property": "orbital make-up of the electronic states", "method": {"name": "r²SCAN, with Löwdin's projections of the states", "program": "our DFT code", "known_error": "In our tests on 61 crystals, our DFT code and VASP agreed within 0.05 eV on a centre and 1 point on a share nine times in ten, but another choice of orbitals often changes a share by 10 to 60% of itself, and typically moves a centre by 0.1 eV, or by 0.3 for an early metal's d and 0.7 for a metal's p."}, "notes": ["Our DFT code projects the states on free atoms' orbitals, made orthogonal by Löwdin's method, and our own script averages over energy, so counts and shares are approximate.", "A shell's centre is the mean energy of the middle 80% of its filled states, over all its element's atoms, and its marks are the means around their 10% and 90% points. Its count includes its share of the bonds, so a formally empty shell has one too.", "Energies are from the Fermi level, and states are counted down to −12 eV, or −17 for V 3d, Ga 4s and Ga 4p. A shell may have gaps between its marks, so its centre is a mean and needn't be a level. Weight in a distant band can pull a mark far out, and the centre too.", "Densities of states are of both spins, and are converged to about 5%, except beside narrow peaks and in dips. Those at the Fermi level are averaged over about 0.1 eV, so beside a steep edge they take in its tail.", "The rest of the states lies in shells that aren't named, such as most elements' outer s, or in no orbital, as between the atoms. Most metals' empty p shells aren't projected on, so their neighbours' counts and shares take in part of that weight."], "caution": "The crystal's structure or ground state is in some doubt; see the notes after the results.", "values": {"filled_shells": {"V 3d": {"electrons_per_atom": 4.0, "centre_eV": -1.64, "lower_mark_eV": -4.3, "upper_mark_eV": -0.3}, "Rh 4d": {"electrons_per_atom": 8.4, "centre_eV": -3.04, "lower_mark_eV": -5.6, "upper_mark_eV": -1.3}, "Ga 4s": {"electrons_per_atom": 1.1, "centre_eV": -7.6, "lower_mark_eV": -9.9, "upper_mark_eV": -3.6}, "Ga 4p": {"electrons_per_atom": 2.2, "centre_eV": -4.15, "lower_mark_eV": -8.3, "upper_mark_eV": -1.2}}, "states_at_the_fermi_level_per_eV_per_atom": 0.67, "mean_states_per_eV_per_atom_in_ranges_from_the_fermi_level": {"−1.5 to 0 eV": 0.69, "−0.3 to 0 eV": 0.55, "0 to 0.3 eV": 0.52, "0 to 1.5 eV": 0.58}, "shares_at_the_fermi_level_percent": {"V 3d": 59, "Rh 4d": 20, "Ga 4p": 15, "Ga 4s": 2, "the rest": 4}, "states_at_the_fermi_level_per_eV_per_atom_of_its_element": {"V 3d": 1.59, "Rh 4d": 0.52, "Ga 4s": 0.031, "Ga 4p": 0.2}}, "structure": {"cell": {"a": 2.957, "c": 6.46}, "sites": [["V", "1a", 0, 0, 0], ["Rh", "1b", 0, 0, 0.5], ["Ga", "2h", 0.5, 0.5, 0.2646]], "relaxed_in": "r²SCAN", "starting_structure": "a calculated one from the Alexandria database"}, "ground_state": {"method": "r²SCAN", "program": "our DFT code", "energy_above_hull_meV_per_atom": 75, "magnetic_order": "antiferromagnetic"}, "notes_on_the_results": {"notes": ["Within 1.5 eV of the Fermi level the density of states, per eV and atom and averaged over about 0.1 eV, is highest (1.17) at −1.40 eV. Within 1.5 eV of the Fermi level it is lowest (0.37) at +1.15 eV.", "The remaining notes are on the crystal's structure and ground state.", "Only some starts reach its moments, and DFT often gives such a metal moments that the real one lacks, so this one's may not be real."]}, "run_times": {"this_property": ["Our DFT code, r²SCAN single point with density of states (8 atoms, 9×9×9 k-mesh, 17×17×17 k-mesh for the density of states, spin-polarised): 27 s on 16 vCPUs (Intel Xeon)."]}}